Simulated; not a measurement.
{"formula": "ZrCoZn5", "space_group": "P4/mmm", "property": "magnetic ground state among collinear orders", "method": {"name": "r²SCAN", "program": "dft", "known_error": "On metals of V to Ni other than oxides and halides in our tests, it told rightly whether a magnet has a net moment or is an antiferromagnet in 82 of 96, made strong magnets' net moments 14% too large on average, and gave moments to 13 of 22 that have no magnetic order. Its competing phases and elements may have used any of our builds. Put on one zero, their energies agreed within 0.13 meV per atom in nine of ten, but about one magnetic run in fifty ended in another state."}, "notes": ["The moments are spins alone, and a site's is that within a sphere whose radius is about 0.4 of its atom's shortest bond.", "r²SCAN puts the magnetic metals Cr, Fe and Co too low in energy beside many of their compounds, so one that has been made can seem unstable, most of all where that element is among its competing phases.", "Plain r²SCAN's moments in the antiferromagnetic metals that we tested were about right where the measured ones are large, but 1 to 2 μB too high where those are about 2 μB or less. Plain r²SCAN also gives moments, small or large, to many metals that have no magnetic order."], "caution": "Some of these results are doubtful; see the notes after them.", "values": {"magnetic_order": "antiferromagnetic", "kind_of_order_is_decided_in_this_method": true, "net_moment_μB_per_formula_unit": 0.0, "site_moments_μB": {"Zr": [0.34, -0.34], "Co": [1.56, -1.56]}, "list_of_orders": [{"order": "the ground state's order (spins opposed in all of the Co–Co pairs at 4.16 Å and none at 6.38 Å)", "energy_meV_per_magnetic_atom": -66}, {"order": "spins opposed in half of the Co–Co pairs at 4.16 Å and none at 6.38 Å", "energy_meV_per_magnetic_atom": -3.6}, {"order": "parallel spins", "energy_meV_per_magnetic_atom": 0}, {"order": "spins opposed in none of the Co–Co pairs at 4.16 Å and all at 6.38 Å (1.2 μB on Co)", "energy_meV_per_magnetic_atom": 11.4}]}, "structure": {"cell": {"a": 4.164, "c": 6.379}, "sites": [["Zr", "1a", 0, 0, 0], ["Co", "1b", 0, 0, 0.5], ["Zn", "1c", 0.5, 0.5, 0], ["Zn", "4i", 0, 0.5, 0.2965]], "relaxed_in": "r²SCAN", "starting_structure": "a calculated one from the Alexandria database"}, "ground_state": {"method": "r²SCAN", "program": "dft", "energy_above_hull_meV_per_atom": 98}, "notes_on_the_results": {"notes": ["By their coarse meshes of k-points, the list's energies can be several meV off.", "Spins are opposed in all of the Co–Co pairs at 4.16 Å and in none at 5.89 Å. The spins form alternating (110) layers, 2.9 Å apart.", "This is the lowest state found from 13 collinear starts. The list's distances and energies, per Co, are from rougher runs with fewer k-points, on one structure close to the final one. With the two compared states relaxed and with the full k-points, this state lies 59 meV per Co below parallel spins. The list leaves out further states, from +44 up."]}}